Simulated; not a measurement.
{"material": "amorphous Ta₀.₈Tb₀.₂O₂.₃ on 4H-SiC", "family": "amorphous insulators on GaN and silicon carbide", "design": {"channel": "4H-SiC", "host": "Ta", "guest": "Tb", "share": 0.2, "nitrogen": 0}, "what": "one periodic stack of amorphous Ta₀.₈Tb₀.₂O₂.₃ and 4H-SiC(0001), with two interfaces", "formula": "Ta24Tb6C120H24O81Si120", "method": "Quenched from the melt with the learned potential PET-MAD, and partly relaxed in r²SCAN (our DFT code) with the channel's inner planes held. The barriers use this stack's line-up, HSE06 edges for the channel, and dielectric-dependent PBE0 edges for the vibrating glass. The channel is two mirrored halves, whose backs are capped with hydrogen and face each other across a gap.", "check_against_measurements": {"summary": "Barriers for holes were compared with 18 photoemission values from three groups, mostly of simple oxides on GaN. A change of insulator within one group's values was 0.63 eV off, against 1.03 eV for predicting no change, but among the metal oxides alone it was hardly better than predicting no change. Barriers for electrons failed the same check (1.6 eV off, no better than no change), and oxynitrides, the interface's own dipole and the other properties are unchecked.", "properties": {"barrier for holes": {"bar": "missed, with an error in a change of 0.63 eV, where 0.5 was allowed and predicting no change gives 1.03", "least_change_taken_as_resolved": "0.65 eV"}}, "failed": {"barrier for electrons": "an error in a change of 1.63 eV, against a bar of 0.50 and 1.60 for predicting no change"}}, "known_limit": "Against 12 measured cases on GaN and SiC, ten of this method's conduction edges were within about 0.8 eV, as often high as low. MgO's was about 3 eV too low, and that of an oxide of Al and Ti 1.5 eV too high. So a change in the barrier for electrons between insulators was no better than predicting none. Where our DFT code holds a lanthanide's 4f shell in the core, it uses pslibrary's PAW files with an added f projector. That projector was set by agreement with VASP, so a repeat in VASP isn't wholly independent.", "caveats": ["The learned potential treated Tb as Y. DFT has Tb with its 4f shell in the core, so the edges leave out any 4f levels.", "By our own rule, a cell is partly crystallised if its cations' strongest Bragg peak is over half a perfect crystal's. Glassy ones have 0.15 to 0.4 of it, and some lie between.", "The hybrid's gaps of these glasses can miss those of real films by about 2 eV either way. Silica's is 9.9 eV against a measured 8.9 (Afanas'ev and Stesmans, 2000), and MgO's barriers on GaN are 2.3 eV for holes and 0.1 for electrons, against a measured 1.2 and 2.8 (Supardan and colleagues, 2019)."], "quench_ps": 13.8, "partly_crystallised": false, "strongest_bragg_peak_of_the_cations": 0.212, "barriers_ev": {"electrons": 0.274, "holes": 2.399}, "r2scan_gap_at_one_k_point_ev": 2.223, "largest_force_left_ev_angstrom": 0.057, "structure_from_learned_potential": {"lattice_angstrom": [[9.228, 5.328, 0.0], [-9.228, 5.328, 0.0], [0.0, 0.0, 46.074]], "sites_fractional": [["Si", 0.998, 0.4995, 0.5955], ["Si", 0.1606, 0.83, 0.5957], ["Si", 0.9982, 0.9996, 0.5955], ["Si", 0.1643, 0.3333, 0.5948], ["Si", 0.3294, 0.6651, 0.5947], ["Si", 0.3317, 0.1699, 0.5951], ["Si", 0.4993, 0.4996, 0.5938], ["Si", 0.6679, 0.8289, 0.596], ["Si", 0.5025, 0.0024, 0.5947], ["Si", 0.6628, 0.332, 0.594], ["Si", 0.8306, 0.6645, 0.5928], ["Si", 0.8324, 0.1697, 0.5943], ["C", 0.1644, 0.6671, 0.5812], ["C", 0.3312, 0.9994, 0.5831], ["C", 0.1648, 0.1665, 0.5812], ["C", 0.3319, 0.4997, 0.5812], ["C", 0.5007, 0.8327, 0.5824], ["C", 0.498, 0.3328, 0.5804], ["C", 0.6647, 0.6658, 0.5802], ["C", 0.8306, 0.9994, 0.5822], ["C", 0.6656, 0.1676, 0.5803], ["C", 0.831, 0.4975, 0.5811], ["C", 0.9982, 0.8332, 0.581], ["C", 0.9991, 0.3338, 0.5809], ["Si", 0.1661, 0.6668, 0.5403], ["Si", 0.3326, 0.9997, 0.5408], ["Si", 0.1663, 0.1667, 0.5404], ["Si", 0.3329, 0.4998, 0.5402], ["Si", 0.5005, 0.8333, 0.5407], ["Si", 0.4996, 0.3332, 0.5399], ["Si", 0.6661, 0.6668, 0.5398], ["Si", 0.8327, 0.9997, 0.5407], ["Si", 0.6666, 0.1669, 0.5398], ["Si", 0.833, 0.4992, 0.5401], ["Si", 0.0001, 0.8335, 0.5402], ["Si", 0.9999, 0.3334, 0.5402], ["C", 0.1667, 0.5, 0.5266], ["C", 0.3333, 0.8333, 0.5266], ["C", 0.1667, 1.0, 0.5266], ["C", 0.3333, 0.3333, 0.5266], ["C", 0.5, 0.6667, 0.5266], ["C", 0.5, 0.1667, 0.5266], ["C", 0.6667, 0.5, 0.5266], ["C", 0.8333, 0.8333, 0.5266], ["C", 0.6667, 1.0, 0.5266], ["C", 0.8333, 0.3333, 0.5266], ["C", 0.0, 0.6667, 0.5266], ["C", 0.0, 0.1667, 0.5266], ["Si", 0.1667, 0.5, 0.4855], ["Si", 0.3333, 0.8333, 0.4855], ["Si", 0.1667, 1.0, 0.4855], ["Si", 0.3333, 0.3333, 0.4855], ["Si", 0.5, 0.6667, 0.4855], ["Si", 0.5, 0.1667, 0.4855], ["Si", 0.6667, 0.5, 0.4855], ["Si", 0.8333, 0.8333, 0.4855], ["Si", 0.6667, 1.0, 0.4855], ["Si", 0.8333, 0.3333, 0.4855], ["Si", 0.0, 0.6667, 0.4855], ["Si", 0.0, 0.1667, 0.4855], ["C", 0.1667, 0.6667, 0.4718], ["C", 0.3333, 0.0, 0.4718], ["C", 0.1667, 0.1667, 0.4718], ["C", 0.3333, 0.5, 0.4718], ["C", 0.5, 0.8333, 0.4718], ["C", 0.5, 0.3333, 0.4718], ["C", 0.6667, 0.6667, 0.4718], ["C", 0.8333, 0.0, 0.4718], ["C", 0.6667, 0.1667, 0.4718], ["C", 0.8333, 0.5, 0.4718], ["C", 0.0, 0.8333, 0.4718], ["C", 0.0, 0.3333, 0.4718], ["Si", 0.1667, 0.6667, 0.4308], ["Si", 0.3333, 0.0, 0.4308], ["Si", 0.1667, 0.1667, 0.4308], ["Si", 0.3333, 0.5, 0.4308], ["Si", 0.5, 0.8333, 0.4308], ["Si", 0.5, 0.3333, 0.4308], ["Si", 0.6667, 0.6667, 0.4308], ["Si", 0.8333, 0.0, 0.4308], ["Si", 0.6667, 0.1667, 0.4308], ["Si", 0.8333, 0.5, 0.4308], ["Si", 0.0, 0.8333, 0.4308], ["Si", 0.0, 0.3333, 0.4308], ["C", 1.0, 0.5, 0.4173], ["C", 0.1667, 0.8333, 0.4173], ["C", 0.0, 0.0, 0.4173], ["C", 0.1667, 0.3333, 0.4173], ["C", 0.3333, 0.6667, 0.4173], ["C", 0.3333, 0.1667, 0.4173], ["C", 0.5, 0.5, 0.4173], ["C", 0.6667, 0.8333, 0.4173], ["C", 0.5, 1.0, 0.4173], ["C", 0.6667, 0.3333, 0.4173], ["C", 0.8333, 0.6667, 0.4173], ["C", 0.8333, 0.1667, 0.4173], ["Si", 1.0, 0.5, 0.3762], ["Si", 0.1667, 0.8333, 0.3762], ["Si", 0.0, 0.0, 0.3762], ["Si", 0.1667, 0.3333, 0.3762], ["Si", 0.3333, 0.6667, 0.3762], ["Si", 0.3333, 0.1667, 0.3762], ["Si", 0.5, 0.5, 0.3762], ["Si", 0.6667, 0.8333, 0.3762], ["Si", 0.5, 1.0, 0.3762], ["Si", 0.6667, 0.3333, 0.3762], ["Si", 0.8333, 0.6667, 0.3762], ["Si", 0.8333, 0.1667, 0.3762], ["C", 0.1667, 0.6667, 0.3625], ["C", 0.3333, 0.0, 0.3625], ["C", 0.1667, 0.1667, 0.3625], ["C", 0.3333, 0.5, 0.3625], ["C", 0.5, 0.8333, 0.3625], ["C", 0.5, 0.3333, 0.3625], ["C", 0.6667, 0.6667, 0.3625], ["C", 0.8333, 0.0, 0.3625], ["C", 0.6667, 0.1667, 0.3625], ["C", 0.8333, 0.5, 0.3625], ["C", 0.0, 0.8333, 0.3625], ["C", 0.0, 0.3333, 0.3625], ["H", 0.1667, 0.6667, 0.3393], ["H", 0.3333, 0.0, 0.3393], ["H", 0.1667, 0.1667, 0.3393], ["H", 0.3333, 0.5, 0.3393], ["H", 0.5, 0.8333, 0.3393], ["H", 0.5, 0.3333, 0.3393], ["H", 0.6667, 0.6667, 0.3393], ["H", 0.8333, 0.0, 0.3393], ["H", 0.6667, 0.1667, 0.3393], ["H", 0.8333, 0.5, 0.3393], ["H", 0.0, 0.8333, 0.3393], ["H", 0.0, 0.3333, 0.3393], ["Si", 0.0016, 0.5077, 0.9992], ["Si", 0.166, 0.8402, 0.9996], ["Si", 0.0019, 0.0051, 0.0004], ["Si", 0.17, 0.3391, 0.9995], ["Si", 0.3337, 0.6683, 0.9995], ["Si", 0.3335, 0.1701, 0.9992], ["Si", 0.4972, 0.5014, 0.9996], ["Si", 0.6643, 0.838, 0.9995], ["Si", 0.4991, 0.0045, 0.9995], ["Si", 0.6656, 0.3354, 0.0012], ["Si", 0.833, 0.6704, 0.9998], ["Si", 0.8329, 0.1696, 0.9997], ["C", 0.1685, 0.6725, 0.013], ["C", 0.3334, 0.0045, 0.0133], ["C", 0.1686, 0.1714, 0.0134], ["C", 0.3334, 0.5035, 0.0145], ["C", 0.4981, 0.8368, 0.0133], ["C", 0.4985, 0.3354, 0.0137], ["C", 0.6654, 0.67, 0.0125], ["C", 0.8337, 0.003, 0.0133], ["C", 0.6668, 0.1689, 0.014], ["C", 0.833, 0.503, 0.0135], ["C", 0.9988, 0.8368, 0.0141], ["C", 0.0006, 0.3378, 0.0122], ["Si", 0.1672, 0.6678, 0.0542], ["Si", 0.3334, 0.0007, 0.0544], ["Si", 0.1675, 0.1677, 0.0545], ["Si", 0.3333, 0.5006, 0.0547], ["Si", 0.4994, 0.8338, 0.0543], ["Si", 0.4992, 0.3334, 0.0546], ["Si", 0.6664, 0.6673, 0.0541], ["Si", 0.8333, 0.0003, 0.0544], ["Si", 0.6667, 0.1668, 0.0547], ["Si", 0.8335, 0.5006, 0.0545], ["Si", 0.9997, 0.8339, 0.0547], ["Si", 0.0002, 0.3343, 0.054], ["C", 0.1667, 0.5, 0.0682], ["C", 0.3333, 0.8333, 0.0682], ["C", 0.1667, 1.0, 0.0682], ["C", 0.3333, 0.3333, 0.0682], ["C", 0.5, 0.6667, 0.0682], ["C", 0.5, 0.1667, 0.0682], ["C", 0.6667, 0.5, 0.0682], ["C", 0.8333, 0.8333, 0.0682], ["C", 0.6667, 1.0, 0.0682], ["C", 0.8333, 0.3333, 0.0682], ["C", 0.0, 0.6667, 0.0682], ["C", 0.0, 0.1667, 0.0682], ["Si", 0.1667, 0.5, 0.1093], ["Si", 0.3333, 0.8333, 0.1093], ["Si", 0.1667, 1.0, 0.1093], ["Si", 0.3333, 0.3333, 0.1093], ["Si", 0.5, 0.6667, 0.1093], ["Si", 0.5, 0.1667, 0.1093], ["Si", 0.6667, 0.5, 0.1093], ["Si", 0.8333, 0.8333, 0.1093], ["Si", 0.6667, 1.0, 0.1093], ["Si", 0.8333, 0.3333, 0.1093], ["Si", 0.0, 0.6667, 0.1093], ["Si", 0.0, 0.1667, 0.1093], ["C", 0.1667, 0.6667, 0.123], ["C", 0.3333, 0.0, 0.123], ["C", 0.1667, 0.1667, 0.123], ["C", 0.3333, 0.5, 0.123], ["C", 0.5, 0.8333, 0.123], ["C", 0.5, 0.3333, 0.123], ["C", 0.6667, 0.6667, 0.123], ["C", 0.8333, 0.0, 0.123], ["C", 0.6667, 0.1667, 0.123], ["C", 0.8333, 0.5, 0.123], ["C", 0.0, 0.8333, 0.123], ["C", 0.0, 0.3333, 0.123], ["Si", 0.1667, 0.6667, 0.164], ["Si", 0.3333, 0.0, 0.164], ["Si", 0.1667, 0.1667, 0.164], ["Si", 0.3333, 0.5, 0.164], ["Si", 0.5, 0.8333, 0.164], ["Si", 0.5, 0.3333, 0.164], ["Si", 0.6667, 0.6667, 0.164], ["Si", 0.8333, 0.0, 0.164], ["Si", 0.6667, 0.1667, 0.164], ["Si", 0.8333, 0.5, 0.164], ["Si", 0.0, 0.8333, 0.164], ["Si", 0.0, 0.3333, 0.164], ["C", 1.0, 0.5, 0.1775], ["C", 0.1667, 0.8333, 0.1775], ["C", 0.0, 0.0, 0.1775], ["C", 0.1667, 0.3333, 0.1775], ["C", 0.3333, 0.6667, 0.1775], ["C", 0.3333, 0.1667, 0.1775], ["C", 0.5, 0.5, 0.1775], ["C", 0.6667, 0.8333, 0.1775], ["C", 0.5, 1.0, 0.1775], ["C", 0.6667, 0.3333, 0.1775], ["C", 0.8333, 0.6667, 0.1775], ["C", 0.8333, 0.1667, 0.1775], ["Si", 1.0, 0.5, 0.2186], ["Si", 0.1667, 0.8333, 0.2186], ["Si", 0.0, 0.0, 0.2186], ["Si", 0.1667, 0.3333, 0.2186], ["Si", 0.3333, 0.6667, 0.2186], ["Si", 0.3333, 0.1667, 0.2186], ["Si", 0.5, 0.5, 0.2186], ["Si", 0.6667, 0.8333, 0.2186], ["Si", 0.5, 1.0, 0.2186], ["Si", 0.6667, 0.3333, 0.2186], ["Si", 0.8333, 0.6667, 0.2186], ["Si", 0.8333, 0.1667, 0.2186], ["C", 0.1667, 0.6667, 0.2323], ["C", 0.3333, 0.0, 0.2323], ["C", 0.1667, 0.1667, 0.2323], ["C", 0.3333, 0.5, 0.2323], ["C", 0.5, 0.8333, 0.2323], ["C", 0.5, 0.3333, 0.2323], ["C", 0.6667, 0.6667, 0.2323], ["C", 0.8333, 0.0, 0.2323], ["C", 0.6667, 0.1667, 0.2323], ["C", 0.8333, 0.5, 0.2323], ["C", 0.0, 0.8333, 0.2323], ["C", 0.0, 0.3333, 0.2323], ["H", 0.1667, 0.6667, 0.2555], ["H", 0.3333, 0.0, 0.2555], ["H", 0.1667, 0.1667, 0.2555], ["H", 0.3333, 0.5, 0.2555], ["H", 0.5, 0.8333, 0.2555], ["H", 0.5, 0.3333, 0.2555], ["H", 0.6667, 0.6667, 0.2555], ["H", 0.8333, 0.0, 0.2555], ["H", 0.6667, 0.1667, 0.2555], ["H", 0.8333, 0.5, 0.2555], ["H", 0.0, 0.8333, 0.2555], ["H", 0.0, 0.3333, 0.2555], ["O", 0.5923, 0.8195, 0.7455], ["Ta", 0.3445, 0.8818, 0.8967], ["O", 0.4027, 0.2571, 0.864], ["O", 0.9234, 0.7899, 0.6787], ["O", 0.6262, 0.1932, 0.7607], ["Ta", 0.361, 0.321, 0.7601], ["O", 0.52, 0.8092, 0.8418], ["O", 0.1543, 0.8517, 0.9646], ["Tb", 0.6502, 0.8084, 0.8821], ["O", 0.5738, 0.2196, 0.8222], ["O", 0.0888, 0.1207, 0.905], ["O", 0.1929, 0.0198, 0.6841], ["Tb", 0.1299, 0.1613, 0.6615], ["O", 0.1607, 0.336, 0.6303], ["Ta", 0.3775, 0.1311, 0.8344], ["O", 0.9963, 0.5605, 0.8379], ["O", 0.3474, 0.633, 0.6884], ["Ta", 0.3661, 0.8381, 0.8276], ["Ta", 0.3342, 0.503, 0.9393], ["O", 0.7333, 0.0379, 0.794], ["O", 0.3435, 0.3355, 0.6791], ["O", 0.0808, 0.6368, 0.6902], ["O", 0.2652, 0.6429, 0.8126], ["Ta", 0.7423, 0.7001, 0.6614], ["O", 0.5683, 0.4233, 0.7769], ["O", 0.3309, 0.8892, 0.6763], ["Ta", 0.6072, 0.9941, 0.7608], ["O", 0.257, 0.7437, 0.8652], ["O", 0.9928, 0.0294, 0.7964], ["O", 0.0883, 0.6701, 0.7728], ["O", 0.1621, 0.2325, 0.7581], ["Ta", 0.6819, 0.1757, 0.6569], ["O", 0.8564, 0.4445, 0.7881], ["Ta", 0.5208, 0.2095, 0.9362], ["O", 0.3347, 0.163, 0.9627], ["O", 0.318, 0.1909, 0.799], ["Tb", 0.4702, 0.5914, 0.8229], ["O", 0.3788, 0.1852, 0.7347], ["O", 0.0405, 0.3413, 0.8038], ["O", 0.5806, 0.3644, 0.9104], ["Ta", 0.9914, 0.6743, 0.9394], ["O", 0.1409, 0.8205, 0.6317], ["Ta", 0.4889, 0.3462, 0.6577], ["O", 0.6319, 0.1454, 0.9178], ["Tb", 0.0589, 0.5418, 0.8833], ["O", 0.1938, 0.4749, 0.9095], ["O", 0.6153, 0.5937, 0.8599], ["O", 0.6202, 0.7374, 0.6894], ["Ta", 0.1253, 0.8204, 0.6724], ["O", 0.5069, 0.0196, 0.9639], ["O", 0.8202, 0.1569, 0.9641], ["O", 0.6488, 0.3239, 0.9658], ["O", 0.6812, 0.7337, 0.8011], ["O", 0.3098, 0.6682, 0.7415], ["O", 0.0068, 0.5344, 0.9643], ["Ta", 0.4713, 0.6622, 0.7202], ["O", 0.0177, 0.8526, 0.9185], ["O", 0.5247, 0.0139, 0.6302], ["Ta", 0.1581, 0.2972, 0.8819], ["O", 0.8979, 0.553, 0.9092], ["O", 0.9988, 0.0016, 0.6304], ["O", 0.4981, 0.8636, 0.9097], ["O", 0.0024, 0.5025, 0.6302], ["O", 0.8444, 0.6717, 0.9644], ["Ta", 0.9052, 0.2781, 0.7143], ["Ta", 0.4924, 0.4487, 0.8867], ["O", 0.8221, 0.1834, 0.6298], ["O", 0.5082, 0.4946, 0.6293], ["O", 0.8203, 0.9309, 0.8504], ["O", 0.3364, 0.6518, 0.9639], ["O", 0.3337, 0.4564, 0.8626], ["O", 0.0063, 0.4507, 0.7347], ["O", 0.7832, 0.982, 0.9115], ["Ta", 0.0535, 0.5278, 0.8041], ["O", 0.0207, 0.0217, 0.9649], ["Ta", 0.6611, 0.3266, 0.7883], ["O", 0.6447, 0.3162, 0.6299], ["Ta", 0.8014, 0.9226, 0.8115], ["O", 0.2501, 0.9325, 0.8226], ["O", 0.8034, 0.3179, 0.6863], ["Ta", 0.3689, 0.0431, 0.7084], ["O", 0.6653, 0.027, 0.6783], ["O", 0.0066, 0.3199, 0.8719], ["O", 0.1834, 0.7349, 0.9169], ["O", 0.0409, 0.2757, 0.6892], ["Ta", 0.1402, 0.0305, 0.9336], ["Ta", 0.1337, 0.2286, 0.8033], ["O", 0.323, 0.3392, 0.9137], ["O", 0.4323, 0.0076, 0.8607], ["Ta", 0.1413, 0.6667, 0.7346], ["O", 0.324, 0.6623, 0.63], ["O", 0.5086, 0.1867, 0.6785], ["O", 0.8194, 0.6628, 0.6278], ["O", 0.3284, 0.0431, 0.9152], ["O", 0.483, 0.9837, 0.7269], ["O", 0.1868, 0.3524, 0.9643], ["O", 0.1885, 0.8583, 0.7238], ["O", 0.4561, 0.9151, 0.7895], ["O", 0.3224, 0.4219, 0.7935], ["O", 0.6685, 0.8069, 0.6322], ["Tb", 0.1503, 0.4972, 0.6602], ["Tb", 0.4924, 0.8233, 0.6596], ["O", 0.4367, 0.485, 0.7336], ["O", 0.1454, 0.2015, 0.8431], ["O", 0.3375, 0.1929, 0.6306], ["O", 0.5093, 0.6064, 0.9113], ["O", 0.6571, 0.5105, 0.6755], ["Ta", 0.6806, 0.0117, 0.9389], ["O", 0.4811, 0.4938, 0.9647], ["O", 0.797, 0.1163, 0.7365], ["O", 0.6572, 0.8566, 0.9644]]}, "structure_after_r2scan": {"lattice_angstrom": [[9.228, 5.328, 0.0], [-9.228, 5.328, 0.0], [0.0, 0.0, 46.074]], "sites_fractional": [["Si", 0.9987, 0.4986, 0.5954], ["Si", 0.1613, 0.8288, 0.5948], ["Si", 0.9983, 0.9971, 0.5953], ["Si", 0.1647, 0.3312, 0.5949], ["Si", 0.3294, 0.6628, 0.5949], ["Si", 0.3322, 0.1681, 0.5949], ["Si", 0.5009, 0.4981, 0.5943], ["Si", 0.6679, 0.827, 0.5958], ["Si", 0.5029, 0.0003, 0.5948], ["Si", 0.6636, 0.3302, 0.5939], ["Si", 0.8316, 0.6629, 0.5925], ["Si", 0.8332, 0.1684, 0.594], ["C", 0.1653, 0.6657, 0.5812], ["C", 0.3321, 0.9983, 0.583], ["C", 0.1651, 0.1648, 0.5813], ["C", 0.333, 0.4981, 0.5816], ["C", 0.5003, 0.8307, 0.5826], ["C", 0.4986, 0.3316, 0.5806], ["C", 0.6653, 0.6641, 0.5803], ["C", 0.8311, 0.9981, 0.5823], ["C", 0.6658, 0.1657, 0.5803], ["C", 0.8316, 0.4961, 0.581], ["C", 0.9985, 0.8315, 0.5807], ["C", 1.0, 0.3328, 0.581], ["Si", 0.1662, 0.6664, 0.5403], ["Si", 0.3329, 0.9996, 0.5407], ["Si", 0.1663, 0.1664, 0.5404], ["Si", 0.3332, 0.4995, 0.5404], ["Si", 0.5003, 0.8328, 0.5407], ["Si", 0.4996, 0.3331, 0.5399], ["Si", 0.666, 0.6663, 0.5398], ["Si", 0.8327, 0.9994, 0.5406], ["Si", 0.6665, 0.1666, 0.5398], ["Si", 0.8331, 0.4988, 0.5401], ["Si", 0.0, 0.8332, 0.54], ["Si", 0.0001, 0.3333, 0.5402], ["C", 0.1667, 0.5, 0.5266], ["C", 0.3333, 0.8333, 0.5266], ["C", 0.1667, 1.0, 0.5266], ["C", 0.3333, 0.3333, 0.5266], ["C", 0.5, 0.6667, 0.5266], ["C", 0.5, 0.1667, 0.5266], ["C", 0.6667, 0.5, 0.5266], ["C", 0.8333, 0.8333, 0.5266], ["C", 0.6667, 1.0, 0.5266], ["C", 0.8333, 0.3333, 0.5266], ["C", 0.0, 0.6667, 0.5266], ["C", 0.0, 0.1667, 0.5266], ["Si", 0.1667, 0.5, 0.4855], ["Si", 0.3333, 0.8333, 0.4855], ["Si", 0.1667, 1.0, 0.4855], ["Si", 0.3333, 0.3333, 0.4855], ["Si", 0.5, 0.6667, 0.4855], ["Si", 0.5, 0.1667, 0.4855], ["Si", 0.6667, 0.5, 0.4855], ["Si", 0.8333, 0.8333, 0.4855], ["Si", 0.6667, 1.0, 0.4855], ["Si", 0.8333, 0.3333, 0.4855], ["Si", 0.0, 0.6667, 0.4855], ["Si", 0.0, 0.1667, 0.4855], ["C", 0.1667, 0.6667, 0.4718], ["C", 0.3333, 0.0, 0.4718], ["C", 0.1667, 0.1667, 0.4718], ["C", 0.3333, 0.5, 0.4718], ["C", 0.5, 0.8333, 0.4718], ["C", 0.5, 0.3333, 0.4718], ["C", 0.6667, 0.6667, 0.4718], ["C", 0.8333, 0.0, 0.4718], ["C", 0.6667, 0.1667, 0.4718], ["C", 0.8333, 0.5, 0.4718], ["C", 0.0, 0.8333, 0.4718], ["C", 0.0, 0.3333, 0.4718], ["Si", 0.1667, 0.6667, 0.4308], ["Si", 0.3333, 0.0, 0.4308], ["Si", 0.1667, 0.1667, 0.4308], ["Si", 0.3333, 0.5, 0.4308], ["Si", 0.5, 0.8333, 0.4308], ["Si", 0.5, 0.3333, 0.4308], ["Si", 0.6667, 0.6667, 0.4308], ["Si", 0.8333, 0.0, 0.4308], ["Si", 0.6667, 0.1667, 0.4308], ["Si", 0.8333, 0.5, 0.4308], ["Si", 0.0, 0.8333, 0.4308], ["Si", 0.0, 0.3333, 0.4308], ["C", 1.0, 0.5, 0.4173], ["C", 0.1667, 0.8333, 0.4173], ["C", 0.0, 0.0, 0.4173], ["C", 0.1667, 0.3333, 0.4173], ["C", 0.3333, 0.6667, 0.4173], ["C", 0.3333, 0.1667, 0.4173], ["C", 0.5, 0.5, 0.4173], ["C", 0.6667, 0.8333, 0.4173], ["C", 0.5, 1.0, 0.4173], ["C", 0.6667, 0.3333, 0.4173], ["C", 0.8333, 0.6667, 0.4173], ["C", 0.8333, 0.1667, 0.4173], ["Si", 1.0, 0.5, 0.3762], ["Si", 0.1667, 0.8333, 0.3762], ["Si", 0.0, 0.0, 0.3762], ["Si", 0.1667, 0.3333, 0.3762], ["Si", 0.3333, 0.6667, 0.3762], ["Si", 0.3333, 0.1667, 0.3762], ["Si", 0.5, 0.5, 0.3762], ["Si", 0.6667, 0.8333, 0.3762], ["Si", 0.5, 1.0, 0.3762], ["Si", 0.6667, 0.3333, 0.3762], ["Si", 0.8333, 0.6667, 0.3762], ["Si", 0.8333, 0.1667, 0.3762], ["C", 0.1667, 0.6667, 0.3625], ["C", 0.3333, 0.0, 0.3625], ["C", 0.1667, 0.1667, 0.3625], ["C", 0.3333, 0.5, 0.3625], ["C", 0.5, 0.8333, 0.3625], ["C", 0.5, 0.3333, 0.3625], ["C", 0.6667, 0.6667, 0.3625], ["C", 0.8333, 0.0, 0.3625], ["C", 0.6667, 0.1667, 0.3625], ["C", 0.8333, 0.5, 0.3625], ["C", 0.0, 0.8333, 0.3625], ["C", 0.0, 0.3333, 0.3625], ["H", 0.1667, 0.6667, 0.3393], ["H", 0.3333, 0.0, 0.3393], ["H", 0.1667, 0.1667, 0.3393], ["H", 0.3333, 0.5, 0.3393], ["H", 0.5, 0.8333, 0.3393], ["H", 0.5, 0.3333, 0.3393], ["H", 0.6667, 0.6667, 0.3393], ["H", 0.8333, 0.0, 0.3393], ["H", 0.6667, 0.1667, 0.3393], ["H", 0.8333, 0.5, 0.3393], ["H", 0.0, 0.8333, 0.3393], ["H", 0.0, 0.3333, 0.3393], ["Si", 0.0023, 0.5043, 0.9998], ["Si", 0.1666, 0.8373, 0.9998], ["Si", 0.0023, 0.0025, 0.0007], ["Si", 0.1711, 0.3365, 0.9996], ["Si", 0.3348, 0.6659, 0.9996], ["Si", 0.3342, 0.1673, 0.9998], ["Si", 0.499, 0.4994, 0.0004], ["Si", 0.6655, 0.8362, 0.9998], ["Si", 0.5004, 0.0026, 1.0], ["Si", 0.6664, 0.3327, 0.002], ["Si", 0.8343, 0.6676, 0.9997], ["Si", 0.8339, 0.1679, 0.0003], ["C", 0.1695, 0.6703, 0.0129], ["C", 0.3339, 0.0017, 0.0135], ["C", 0.169, 0.1691, 0.0135], ["C", 0.3345, 0.5015, 0.0145], ["C", 0.4988, 0.8346, 0.0133], ["C", 0.4994, 0.3335, 0.014], ["C", 0.6672, 0.6685, 0.0124], ["C", 0.8347, 0.0012, 0.0134], ["C", 0.6679, 0.1669, 0.0144], ["C", 0.8338, 0.5007, 0.0137], ["C", 0.9994, 0.8345, 0.0139], ["C", 0.002, 0.3357, 0.0123], ["Si", 0.1675, 0.6675, 0.0542], ["Si", 0.3333, 0.0001, 0.0545], ["Si", 0.1675, 0.1673, 0.0545], ["Si", 0.3333, 0.5002, 0.0548], ["Si", 0.4993, 0.8333, 0.0544], ["Si", 0.4991, 0.333, 0.0548], ["Si", 0.6668, 0.6671, 0.0541], ["Si", 0.8335, 0.9999, 0.0545], ["Si", 0.6668, 0.1663, 0.0549], ["Si", 0.8336, 0.5002, 0.0546], ["Si", 0.9997, 0.8334, 0.0546], ["Si", 0.0004, 0.3338, 0.0541], ["C", 0.1667, 0.5, 0.0682], ["C", 0.3333, 0.8333, 0.0682], ["C", 0.1667, 1.0, 0.0682], ["C", 0.3333, 0.3333, 0.0682], ["C", 0.5, 0.6667, 0.0682], ["C", 0.5, 0.1667, 0.0682], ["C", 0.6667, 0.5, 0.0682], ["C", 0.8333, 0.8333, 0.0682], ["C", 0.6667, 1.0, 0.0682], ["C", 0.8333, 0.3333, 0.0682], ["C", 0.0, 0.6667, 0.0682], ["C", 0.0, 0.1667, 0.0682], ["Si", 0.1667, 0.5, 0.1093], ["Si", 0.3333, 0.8333, 0.1093], ["Si", 0.1667, 1.0, 0.1093], ["Si", 0.3333, 0.3333, 0.1093], ["Si", 0.5, 0.6667, 0.1093], ["Si", 0.5, 0.1667, 0.1093], ["Si", 0.6667, 0.5, 0.1093], ["Si", 0.8333, 0.8333, 0.1093], ["Si", 0.6667, 1.0, 0.1093], ["Si", 0.8333, 0.3333, 0.1093], ["Si", 0.0, 0.6667, 0.1093], ["Si", 0.0, 0.1667, 0.1093], ["C", 0.1667, 0.6667, 0.123], ["C", 0.3333, 0.0, 0.123], ["C", 0.1667, 0.1667, 0.123], ["C", 0.3333, 0.5, 0.123], ["C", 0.5, 0.8333, 0.123], ["C", 0.5, 0.3333, 0.123], ["C", 0.6667, 0.6667, 0.123], ["C", 0.8333, 0.0, 0.123], ["C", 0.6667, 0.1667, 0.123], ["C", 0.8333, 0.5, 0.123], ["C", 0.0, 0.8333, 0.123], ["C", 0.0, 0.3333, 0.123], ["Si", 0.1667, 0.6667, 0.164], ["Si", 0.3333, 0.0, 0.164], ["Si", 0.1667, 0.1667, 0.164], ["Si", 0.3333, 0.5, 0.164], ["Si", 0.5, 0.8333, 0.164], ["Si", 0.5, 0.3333, 0.164], ["Si", 0.6667, 0.6667, 0.164], ["Si", 0.8333, 0.0, 0.164], ["Si", 0.6667, 0.1667, 0.164], ["Si", 0.8333, 0.5, 0.164], ["Si", 0.0, 0.8333, 0.164], ["Si", 0.0, 0.3333, 0.164], ["C", 1.0, 0.5, 0.1775], ["C", 0.1667, 0.8333, 0.1775], ["C", 0.0, 0.0, 0.1775], ["C", 0.1667, 0.3333, 0.1775], ["C", 0.3333, 0.6667, 0.1775], ["C", 0.3333, 0.1667, 0.1775], ["C", 0.5, 0.5, 0.1775], ["C", 0.6667, 0.8333, 0.1775], ["C", 0.5, 1.0, 0.1775], ["C", 0.6667, 0.3333, 0.1775], ["C", 0.8333, 0.6667, 0.1775], ["C", 0.8333, 0.1667, 0.1775], ["Si", 1.0, 0.5, 0.2186], ["Si", 0.1667, 0.8333, 0.2186], ["Si", 0.0, 0.0, 0.2186], ["Si", 0.1667, 0.3333, 0.2186], ["Si", 0.3333, 0.6667, 0.2186], ["Si", 0.3333, 0.1667, 0.2186], ["Si", 0.5, 0.5, 0.2186], ["Si", 0.6667, 0.8333, 0.2186], ["Si", 0.5, 1.0, 0.2186], ["Si", 0.6667, 0.3333, 0.2186], ["Si", 0.8333, 0.6667, 0.2186], ["Si", 0.8333, 0.1667, 0.2186], ["C", 0.1667, 0.6667, 0.2323], ["C", 0.3333, 0.0, 0.2323], ["C", 0.1667, 0.1667, 0.2323], ["C", 0.3333, 0.5, 0.2323], ["C", 0.5, 0.8333, 0.2323], ["C", 0.5, 0.3333, 0.2323], ["C", 0.6667, 0.6667, 0.2323], ["C", 0.8333, 0.0, 0.2323], ["C", 0.6667, 0.1667, 0.2323], ["C", 0.8333, 0.5, 0.2323], ["C", 0.0, 0.8333, 0.2323], ["C", 0.0, 0.3333, 0.2323], ["H", 0.1667, 0.6667, 0.2555], ["H", 0.3333, 0.0, 0.2555], ["H", 0.1667, 0.1667, 0.2555], ["H", 0.3333, 0.5, 0.2555], ["H", 0.5, 0.8333, 0.2555], ["H", 0.5, 0.3333, 0.2555], ["H", 0.6667, 0.6667, 0.2555], ["H", 0.8333, 0.0, 0.2555], ["H", 0.6667, 0.1667, 0.2555], ["H", 0.8333, 0.5, 0.2555], ["H", 0.0, 0.8333, 0.2555], ["H", 0.0, 0.3333, 0.2555], ["O", 0.5992, 0.8016, 0.7456], ["Ta", 0.3443, 0.8698, 0.8972], ["O", 0.4555, 0.2722, 0.8647], ["O", 0.9166, 0.7841, 0.6782], ["O", 0.6128, 0.1642, 0.7618], ["Ta", 0.3878, 0.3166, 0.7592], ["O", 0.5266, 0.808, 0.8425], ["O", 0.1549, 0.8461, 0.9644], ["Tb", 0.6576, 0.8101, 0.8828], ["O", 0.5685, 0.1979, 0.8228], ["O", 0.1073, 0.113, 0.9053], ["O", 0.1865, 0.004, 0.6865], ["Tb", 0.1324, 0.1524, 0.6613], ["O", 0.1615, 0.3312, 0.6305], ["Ta", 0.3684, 0.1237, 0.8364], ["O", 0.0016, 0.5403, 0.8371], ["O", 0.34, 0.6299, 0.6902], ["Ta", 0.3674, 0.8272, 0.8274], ["Ta", 0.3441, 0.5002, 0.9401], ["O", 0.7422, 0.0241, 0.793], ["O", 0.3466, 0.3297, 0.6795], ["O", 0.0798, 0.6394, 0.6912], ["O", 0.2722, 0.6304, 0.8132], ["Ta", 0.7358, 0.6889, 0.6603], ["O", 0.5904, 0.4108, 0.7757], ["O", 0.3249, 0.8803, 0.676], ["Ta", 0.6121, 0.9772, 0.7603], ["O", 0.2614, 0.7291, 0.8655], ["O", 0.008, 0.0173, 0.7979], ["O", 0.081, 0.6384, 0.7728], ["O", 0.1832, 0.2195, 0.7595], ["Ta", 0.6834, 0.1718, 0.6564], ["O", 0.8628, 0.3872, 0.7894], ["Ta", 0.5235, 0.2051, 0.9371], ["O", 0.3357, 0.1574, 0.9632], ["O", 0.3392, 0.1764, 0.7966], ["Tb", 0.4823, 0.588, 0.8238], ["O", 0.3931, 0.1777, 0.7333], ["O", 0.0734, 0.3278, 0.8067], ["O", 0.5981, 0.3732, 0.9142], ["Ta", 0.9915, 0.6619, 0.9393], ["O", 0.1412, 0.818, 0.6309], ["Ta", 0.4909, 0.3379, 0.658], ["O", 0.6369, 0.145, 0.9182], ["Tb", 0.0636, 0.5246, 0.8831], ["O", 0.1944, 0.4516, 0.9092], ["O", 0.6307, 0.5992, 0.8618], ["O", 0.6133, 0.7262, 0.6885], ["Ta", 0.1162, 0.8126, 0.671], ["O", 0.5099, 0.0177, 0.9643], ["O", 0.8227, 0.1561, 0.9646], ["O", 0.6495, 0.3176, 0.9667], ["O", 0.6973, 0.7259, 0.803], ["O", 0.3138, 0.6498, 0.7443], ["O", 0.0079, 0.5261, 0.9646], ["Ta", 0.4713, 0.651, 0.7203], ["O", 0.0182, 0.8403, 0.9183], ["O", 0.5255, 0.0102, 0.6305], ["Ta", 0.1779, 0.2906, 0.8828], ["O", 0.9019, 0.5395, 0.9089], ["O", 0.999, 0.9944, 0.6302], ["O", 0.5026, 0.8612, 0.9104], ["O", 0.0031, 0.502, 0.6303], ["O", 0.8467, 0.6642, 0.9642], ["Ta", 0.9025, 0.2626, 0.7129], ["Ta", 0.5124, 0.4467, 0.8878], ["O", 0.8251, 0.1826, 0.6296], ["O", 0.515, 0.4944, 0.6302], ["O", 0.8307, 0.936, 0.8507], ["O", 0.3398, 0.6473, 0.9638], ["O", 0.3467, 0.4419, 0.8623], ["O", 0.017, 0.4369, 0.7318], ["O", 0.791, 0.9854, 0.9124], ["Ta", 0.0605, 0.5021, 0.8041], ["O", 0.0208, 0.0142, 0.9651], ["Ta", 0.6643, 0.2989, 0.7898], ["O", 0.6458, 0.3131, 0.6299], ["Ta", 0.8147, 0.9167, 0.812], ["O", 0.2562, 0.9221, 0.822], ["O", 0.8076, 0.3157, 0.6855], ["Ta", 0.3708, 0.023, 0.7087], ["O", 0.6738, 0.0258, 0.678], ["O", 0.0279, 0.3043, 0.8684], ["O", 0.1838, 0.7188, 0.9173], ["O", 0.0379, 0.2603, 0.6882], ["Ta", 0.1427, 0.0147, 0.9352], ["Ta", 0.1617, 0.2126, 0.8022], ["O", 0.3411, 0.336, 0.9143], ["O", 0.421, 0.9967, 0.8622], ["Ta", 0.1486, 0.6537, 0.735], ["O", 0.3223, 0.657, 0.6305], ["O", 0.5093, 0.1778, 0.678], ["O", 0.822, 0.6581, 0.6277], ["O", 0.3312, 0.0301, 0.9168], ["O", 0.4936, 0.966, 0.7247], ["O", 0.1918, 0.349, 0.9643], ["O", 0.2096, 0.8526, 0.7288], ["O", 0.4622, 0.8945, 0.7892], ["O", 0.3496, 0.412, 0.7938], ["O", 0.6664, 0.8024, 0.6321], ["Tb", 0.1465, 0.4891, 0.6602], ["Tb", 0.4913, 0.8176, 0.6601], ["O", 0.4481, 0.476, 0.7327], ["O", 0.2014, 0.1705, 0.8424], ["O", 0.3377, 0.1891, 0.6307], ["O", 0.5098, 0.6053, 0.9115], ["O", 0.6587, 0.5025, 0.676], ["Ta", 0.6847, 0.0109, 0.9396], ["O", 0.486, 0.491, 0.9651], ["O", 0.799, 0.1049, 0.7368], ["O", 0.6595, 0.8542, 0.9646]]}, "definitions": "The barrier for holes is the channel's valence edge less the insulator's, and that for electrons is the insulator's conduction edge less the channel's. By our own rule, the glass's valence edge passes over one filled level for every 20 anions, which in oxides usually puts it 0.2 to 0.7 eV under the highest, and with nitrogen can put it further. Its conduction edge passes over up to as many empty levels that are spread over fewer than ten atoms.", "run_times": ["r²SCAN and HSE06 on the channel's crystal in our DFT code (8 atoms): 8 s on 16 vCPUs (Intel Xeon).", "melt, quench and vibrations of the glass with PET-MAD, 6 runs (99 atoms): 1,181 to 1,871 s each on 4 vCPUs (AMD EPYC, Intel Xeon).", "r²SCAN relaxation of the glass in our DFT code, 6 runs (99 atoms): 230 to 489 s each on 16 vCPUs (AMD EPYC, Intel Xeon).", "levels of the glass in our DFT code, once with HSE06 and twice with dielectric-dependent PBE0, 6 runs (99 atoms): 215 to 563 s each on 16 vCPUs (AMD EPYC, Intel Xeon).", "melt and quench of the insulator on the channel with PET-MAD, 10 runs (279 atoms): 994 to 2,806 s each on 16 vCPUs (AMD EPYC).", "r²SCAN relaxation of the stack in our DFT code, 10 runs (375 atoms): 221 to 491 s each on 16 vCPUs (AMD EPYC, Intel Xeon)."]}